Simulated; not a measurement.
{"series": "Ions by the loss of OiPr from Mg(OiPr)X, in the gas", "what_changes": "the ligand X", "about": "These values are gathered from the members' own records, and the series may have further members that aren't given here. A pair of members is compared in the methods that have both. The methods disagree on it if two put it in opposite orders, each by more than any stated margin, and it's otherwise too close to tell if one is within that margin. Signs are counted likewise. A percentage is null where the mean size is within the margin. Agreement between methods doesn't show that they're right.", "quantities": [{"quantity": "the threshold at 0 K of dissociative attachment, with the electron on what is lost, in eV", "methods_and_checks": ["A threshold is the least energy that an electron has to bring for the parts at rest, with no barrier or resonance calculated, and a negative one means that the step gives out energy. Single points in PySCF, in a triple-zeta basis with diffuse functions (quadruple zeta for CCSD(T)), on ωB97X-D3(BJ) structures, with a shared spin–orbit shift and, unless the value is vertical, zero-point energy. A member may never have been made. Each ion has the lowest form that any start reached. Other isomers weren't searched for, and may lie lower. Thresholds of attachment aren't checked against measurements."], "members": [{"member": "e⁻ + MgH(OiPr) → MgH + OiPr⁻ (X = H)", "ωB97M-V": 2.51, "PBE0-D3(BJ)": 2.3, "r²SCAN-D4": 2.28, "B2GP-PLYP-D3(BJ)": 2.48, "CCSD(T)": 2.53}, {"member": "e⁻ + MgCl(OiPr) → MgCl + OiPr⁻ (X = Cl)", "ωB97M-V": 2.39, "PBE0-D3(BJ)": 2.19, "r²SCAN-D4": 2.17, "B2GP-PLYP-D3(BJ)": 2.34, "CCSD(T)": 2.42}, {"member": "e⁻ + Mg(NH2)(OiPr) → Mg(NH2) + OiPr⁻ (X = NH2, amido)", "ωB97M-V": 2.48, "PBE0-D3(BJ)": 2.26, "r²SCAN-D4": 2.22, "B2GP-PLYP-D3(BJ)": 2.41, "CCSD(T)": 2.48}, {"member": "e⁻ + Mg(OH)(OiPr) → Mg(OH) + OiPr⁻ (X = OH, hydroxo)", "ωB97M-V": 2.41, "PBE0-D3(BJ)": 2.2, "r²SCAN-D4": 2.17, "B2GP-PLYP-D3(BJ)": 2.35, "CCSD(T)": 2.42}, {"member": "e⁻ + Mg(OiPr)2 → Mg(OiPr) + OiPr⁻ (X = OiPr, isopropoxo)", "ωB97M-V": 2.4, "PBE0-D3(BJ)": 2.19, "r²SCAN-D4": 2.15, "B2GP-PLYP-D3(BJ)": 2.33}], "agreement": {"margin": 0.05, "all methods": {"on_each_member's_sign": {"agree": 5, "disagree": 0}, "on_each_pair's_order": {"agree": 4, "disagree": 0, "too_close_to_tell": 6}}, "PBE0-D3(BJ) against ωB97M-V": {"on_each_member's_sign": {"agree": 5, "disagree": 0}, "on_each_pair's_order": {"agree": 6, "disagree": 0, "too_close_to_tell": 4}, "mean_difference": -0.21, "mean_absolute_difference_as_percent_of_the_mean_size": 8.6, "mean_absolute_difference_in_changes_between_members_as_percent_of_their_mean_size": 12.5}, "r²SCAN-D4 against ωB97M-V": {"on_each_member's_sign": {"agree": 5, "disagree": 0}, "on_each_pair's_order": {"agree": 4, "disagree": 0, "too_close_to_tell": 6}, "mean_difference": -0.24, "mean_absolute_difference_as_percent_of_the_mean_size": 9.8, "mean_absolute_difference_in_changes_between_members_as_percent_of_their_mean_size": 31.2}, "B2GP-PLYP-D3(BJ) against ωB97M-V": {"on_each_member's_sign": {"agree": 5, "disagree": 0}, "on_each_pair's_order": {"agree": 6, "disagree": 0, "too_close_to_tell": 4}, "mean_difference": -0.056, "mean_absolute_difference_as_percent_of_the_mean_size": 2.3, "mean_absolute_difference_in_changes_between_members_as_percent_of_their_mean_size": 31.2}, "CCSD(T) against ωB97M-V": {"on_each_member's_sign": {"agree": 4, "disagree": 0}, "on_each_pair's_order": {"agree": 4, "disagree": 0, "too_close_to_tell": 2}, "mean_difference": 0.015, "mean_absolute_difference_as_percent_of_the_mean_size": 0.6, "mean_absolute_difference_in_changes_between_members_as_percent_of_their_mean_size": 23.3}}}, {"quantity": "the threshold at 0 K of dissociative ionisation, in eV", "methods_and_checks": ["A threshold is the least energy that an electron has to bring for the parts at rest, with no barrier or resonance calculated, and a negative one means that the step gives out energy. Single points in PySCF, in a triple-zeta basis with diffuse functions (quadruple zeta for CCSD(T)), on ωB97X-D3(BJ) structures, with a shared spin–orbit shift and, unless the value is vertical, zero-point energy. A member may never have been made. Each ion has the lowest form that any start reached. Other isomers weren't searched for, and may lie lower. The check that follows covers only the members that are marked as within it. On 16 measured thresholds of dissociative ionisation (of halomethanes, three hydrides and three carbonyls), ωB97M-V is off by a mean of 0.25 eV (2.1%), which passes the limit of 3% that was set beforehand, as do its trends."], "members": [{"member": "e⁻ + MgH(OiPr) → MgH⁺ + OiPr + 2 e⁻ (X = H)", "ωB97M-V": 11.09, "PBE0-D3(BJ)": 11.0, "r²SCAN-D4": 11.04, "B2GP-PLYP-D3(BJ)": 11.22, "CCSD(T)": 11.28}, {"member": "e⁻ + MgCl(OiPr) → MgCl⁺ + OiPr + 2 e⁻ (X = Cl)", "ωB97M-V": 11.74, "PBE0-D3(BJ)": 11.65, "r²SCAN-D4": 11.63, "B2GP-PLYP-D3(BJ)": 11.87, "CCSD(T)": 11.95}, {"member": "e⁻ + Mg(NH2)(OiPr) → Mg(NH2)⁺ + OiPr + 2 e⁻ (X = NH2, amido)", "ωB97M-V": 11.18, "PBE0-D3(BJ)": 11.09, "r²SCAN-D4": 11.08, "B2GP-PLYP-D3(BJ)": 11.31, "CCSD(T)": 11.39}, {"member": "e⁻ + Mg(OH)(OiPr) → Mg(OH)⁺ + OiPr + 2 e⁻ (X = OH, hydroxo)", "ωB97M-V": 11.46, "PBE0-D3(BJ)": 11.37, "r²SCAN-D4": 11.32, "B2GP-PLYP-D3(BJ)": 11.58, "CCSD(T)": 11.64}, {"member": "e⁻ + Mg(OiPr)2 → Mg(OiPr)⁺ (rearranged) + OiPr + 2 e⁻ (X = OiPr, isopropoxo)", "note": "Mg(OiPr)⁺ has 1 new Mg–C contact at a bonding distance (2.31 Å). So this value isn't comparable with an intact ion's.", "ωB97M-V": 11.15, "PBE0-D3(BJ)": 10.99, "r²SCAN-D4": 10.96, "B2GP-PLYP-D3(BJ)": 11.28}], "agreement": {"margin": 0.05, "all methods": {"on_each_member's_sign": {"agree": 5, "disagree": 0}, "on_each_pair's_order": {"agree": 7, "disagree": 1, "too_close_to_tell": 2}}, "PBE0-D3(BJ) against ωB97M-V": {"on_each_member's_sign": {"agree": 5, "disagree": 0}, "on_each_pair's_order": {"agree": 8, "disagree": 0, "too_close_to_tell": 2}, "mean_difference": -0.104, "mean_absolute_difference_as_percent_of_the_mean_size": 0.9, "mean_absolute_difference_in_changes_between_members_as_percent_of_their_mean_size": 8.7}, "r²SCAN-D4 against ωB97M-V": {"on_each_member's_sign": {"agree": 5, "disagree": 0}, "on_each_pair's_order": {"agree": 7, "disagree": 1, "too_close_to_tell": 2}, "mean_difference": -0.118, "mean_absolute_difference_as_percent_of_the_mean_size": 1.0, "mean_absolute_difference_in_changes_between_members_as_percent_of_their_mean_size": 19.9}, "B2GP-PLYP-D3(BJ) against ωB97M-V": {"on_each_member's_sign": {"agree": 5, "disagree": 0}, "on_each_pair's_order": {"agree": 9, "disagree": 0, "too_close_to_tell": 1}, "mean_difference": 0.128, "mean_absolute_difference_as_percent_of_the_mean_size": 1.1, "mean_absolute_difference_in_changes_between_members_as_percent_of_their_mean_size": 1.2}, "CCSD(T) against ωB97M-V": {"on_each_member's_sign": {"agree": 4, "disagree": 0}, "on_each_pair's_order": {"agree": 6, "disagree": 0}, "mean_difference": 0.197, "mean_absolute_difference_as_percent_of_the_mean_size": 1.7, "mean_absolute_difference_in_changes_between_members_as_percent_of_their_mean_size": 4.9}}}, {"quantity": "the threshold at 0 K of dissociative attachment, with the electron on what remains, in eV", "methods_and_checks": ["A threshold is the least energy that an electron has to bring for the parts at rest, with no barrier or resonance calculated, and a negative one means that the step gives out energy. Single points in PySCF, in a triple-zeta basis with diffuse functions (quadruple zeta for CCSD(T)), on ωB97X-D3(BJ) structures, with a shared spin–orbit shift and, unless the value is vertical, zero-point energy. A member may never have been made. Each ion has the lowest form that any start reached. Other isomers weren't searched for, and may lie lower. Thresholds of attachment aren't checked against measurements."], "members": [{"member": "e⁻ + MgH(OiPr) → MgH⁻ + OiPr (X = H)", "ωB97M-V": 3.4, "PBE0-D3(BJ)": 3.15, "r²SCAN-D4": 3.23, "B2GP-PLYP-D3(BJ)": 3.55, "CCSD(T)": 3.5}, {"member": "e⁻ + MgCl(OiPr) → MgCl⁻ + OiPr (X = Cl)", "ωB97M-V": 2.49, "PBE0-D3(BJ)": 2.31, "r²SCAN-D4": 2.46, "B2GP-PLYP-D3(BJ)": 2.64, "CCSD(T)": 2.67}, {"member": "e⁻ + Mg(NH2)(OiPr) → Mg(NH2)⁻ + OiPr (X = NH2, amido)", "ωB97M-V": 3.12, "PBE0-D3(BJ)": 2.89, "r²SCAN-D4": 2.98, "B2GP-PLYP-D3(BJ)": 3.23, "CCSD(T)": 3.22}, {"member": "e⁻ + Mg(OH)(OiPr) → Mg(OH)⁻ + OiPr (X = OH, hydroxo)", "ωB97M-V": 2.94, "PBE0-D3(BJ)": 2.72, "r²SCAN-D4": 2.83, "B2GP-PLYP-D3(BJ)": 3.07, "CCSD(T)": 3.09}, {"member": "e⁻ + Mg(OiPr)2 → Mg(OiPr)⁻ + OiPr (X = OiPr, isopropoxo)", "ωB97M-V": 2.83, "PBE0-D3(BJ)": 2.62, "r²SCAN-D4": 2.7, "B2GP-PLYP-D3(BJ)": 2.97}], "agreement": {"margin": 0.05, "all methods": {"on_each_member's_sign": {"agree": 5, "disagree": 0}, "on_each_pair's_order": {"agree": 10, "disagree": 0}}, "PBE0-D3(BJ) against ωB97M-V": {"on_each_member's_sign": {"agree": 5, "disagree": 0}, "on_each_pair's_order": {"agree": 10, "disagree": 0}, "mean_difference": -0.218, "mean_absolute_difference_as_percent_of_the_mean_size": 7.4, "mean_absolute_difference_in_changes_between_members_as_percent_of_their_mean_size": 7.6}, "r²SCAN-D4 against ωB97M-V": {"on_each_member's_sign": {"agree": 5, "disagree": 0}, "on_each_pair's_order": {"agree": 10, "disagree": 0}, "mean_difference": -0.116, "mean_absolute_difference_as_percent_of_the_mean_size": 3.9, "mean_absolute_difference_in_changes_between_members_as_percent_of_their_mean_size": 14.7}, "B2GP-PLYP-D3(BJ) against ωB97M-V": {"on_each_member's_sign": {"agree": 5, "disagree": 0}, "on_each_pair's_order": {"agree": 10, "disagree": 0}, "mean_difference": 0.136, "mean_absolute_difference_as_percent_of_the_mean_size": 4.6, "mean_absolute_difference_in_changes_between_members_as_percent_of_their_mean_size": 4.7}, "CCSD(T) against ωB97M-V": {"on_each_member's_sign": {"agree": 4, "disagree": 0}, "on_each_pair's_order": {"agree": 6, "disagree": 0}, "mean_difference": 0.132, "mean_absolute_difference_as_percent_of_the_mean_size": 4.4, "mean_absolute_difference_in_changes_between_members_as_percent_of_their_mean_size": 10.0}}}]}